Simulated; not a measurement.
{"material": "Hf0.5Zr0.5O2 with Lu on 6.25% of the cation sites and compensating vacancies on 1.56% of the O sites, as a (001) film at -2% biaxial strain", "series": ["Hf0.5Zr0.5O2 with 2 X on cation sites and 1 anion vacancy, in a cell of 32 formula units, as a (001) film at -2% strain: the element X changes", "Hf0.5Zr0.5O2 with 2 Lu on cation sites and 1 anion vacancy, in a cell of 32 formula units, as a (001) film: the strain changes", "Fluorite oxides with 2 Lu on cation sites and 1 anion vacancy, in a cell of 32 formula units, as a (001) film at -2% strain: the host changes"], "method": "Plane-wave PAW DFT in our DFT code, with static nuclei, in a neutral periodic cell of 32 formula units, Hf15Zr15Lu2O63. Structures were searched with the learned potential PET-MAD, which also proposed the steps, and relaxed on r²SCAN+rVV10's forces at the k-point (¼, ¼, ¼). Values in r²SCAN, PBEsol and LDA are each relaxed again in that functional, on its own lattice, and HSE06's are single points on the r²SCAN+rVV10 structures. Energies, gaps and charges are taken on four k-points that include Γ, after a search for lower electronic states, which also tries spin in the main method, and in the others if the gap is narrow. A gap is between the last filled and the first empty level there, a defect's included. The smooth cutoff is centred at 570 eV, or 510 eV in HSE06. The film is a bulk cell with no surfaces, whose plane is held at this strain from the same composition's stress-free polar phase (positive is tensile). It can stretch and shear out of that plane. The polar phase's long axis is a, its polar and spacer layers alternate along b, and its polar axis is c. Space groups are those of the pure oxides. Each phase was tested for a plateau by relaxing its atoms further, towards 0.001 eV/Å, and then its cell if they moved, and any fall of over 0.5 meV per formula unit was kept. The cations are in one fixed quasi-random arrangement. Coordinations are Hoppe's effective ones, with their weighted bond lengths. PET-MAD tried each compensating vacancy or guest anion on each site in turn, separately in each stress-free phase. The search for the tetragonal phase leans against forms in which Hf and Zr lose their eighth bond, and of two searches for a sevenfold phase, one that keeps it whole is preferred to one that half collapses. Each rival phase is clamped to the same plane, in the lowest of the orientations that fit it best. The polar phase has the film's named orientation, and is listed again in its own lowest one, which is the fair match for its rivals. Lattices are in the first one's axes. The orientations that are tried follow the pure phase's shape and symmetry, so with dopants or vacancies an untried one can lie lower. The other methods keep the main one's orientations, which needn't be their lowest, as the functionals differ in how far they favour a denser one. A phase that wasn't found may last in an orientation that fits less well. Two cells' levels are lined up by the mean electrostatic potential at their O atoms. There is no vibrational, surface or interface energy.", "known_errors": ["The checks against measurements give mean differences, for r²SCAN+rVV10 unless another method is named. Our marks were set beforehand. A value's is in brackets, and changes between compositions or stresses have to be within 50% of their size, with 80% going the right way.", "The polar phase's lattice constants, against measured ones of HfO2 with Ce, Y or Zr and of ZrO2: 0.6% off on 16 values (mark 1%). This met our marks.", "The HSE06 gap, against a film of Hf0.5Zr0.5O2: 6% too high on 1 value (mark 10%). This met our marks.", "The tetragonal phase's energy over the monoclinic's at 0 K, against the heats of that change in hot HfO2 and ZrO2: 28% too high on 2 values (mark 30%); the change is 98% off. This missed our marks.", "Whether the dopants with which one lab found a high remanent polarisation (Y, La, Sr, Ba, Nd, Sm and Er) favour polar over monoclinic HfO2, at 6.25%, more than those with a low one (Al, Ga, In, Mg, Co and Ni): 42 of 42 pairs go the right way. This met our marks. The order within either group wasn't tested.", "Which way HfO2's phases move with more Y, Sr, Ba, Mg or Ce, against experiment: 5 of 6 go the right way. This met our marks. The wrong one is Mg's.", "Other dopants weren't checked, nor the effects of vacancies or strain.", "VASP's r²SCAN+rVV10 differs by 6% on 23 energies (of 36 meV per formula unit on average).", "In undoped crystals, on 33 energies (of 47 meV per formula unit on average), the differences from the RPA are 6% for r²SCAN+rVV10, 33% for r²SCAN, 13% for PBEsol, 35% for LDA and 50% for HSE06.", "A doped cell's stress-free phases are searched twice, the second time harder. So a lower form may remain.", "Another quasi-random arrangement of the dopants changed 84 energies between phases by 24% on average, and 28 meV per formula unit at most."], "energy_over_the_polar_phase_meV_per_formula_unit": {"monoclinic (P2₁/c)": {"r²SCAN+rVV10": -22.2, "r²SCAN": -37.1, "PBEsol": -37.3, "LDA": -25.2, "HSE06": -43.0, "methods_agree_on_the_sign": "yes"}, "antipolar orthorhombic (Pbca)": {"r²SCAN+rVV10": -45.0, "r²SCAN": -40.1, "PBEsol": -40.6, "LDA": -44.3, "HSE06": -42.7, "methods_agree_on_the_sign": "yes"}, "tetragonal (P4₂/nmc)": {"r²SCAN+rVV10": 14.3, "r²SCAN": 21.4, "PBEsol": 13.0, "LDA": -5.2, "HSE06": 14.4, "methods_agree_on_the_sign": "no"}, "best-oriented polar": {"r²SCAN+rVV10": -25.2, "r²SCAN": -23.8, "PBEsol": -23.8, "LDA": -25.4, "HSE06": -28.9, "methods_agree_on_the_sign": "yes"}}, "lowest_of_these": {"r²SCAN+rVV10": "antipolar", "r²SCAN": "antipolar", "PBEsol": "antipolar", "LDA": "antipolar", "HSE06": "monoclinic or antipolar (within 2 meV)"}, "changes": {"from": "Hf0.5Zr0.5O2 with Lu on 6.25% of the cation sites and compensating vacancies on 1.56% of the O sites, as a (001) film at 0% biaxial strain", "the monoclinic (P2₁/c) phase's energy over that of the polar phase in the film's named orientation, in meV per formula unit": {"r²SCAN+rVV10": 3.8, "r²SCAN": 2.5, "PBEsol": 4.7, "LDA": 6.4, "HSE06": 3.8, "methods_agree_on_the_sign": "yes"}, "the antipolar orthorhombic (Pbca) phase's energy over that of the polar phase in the film's named orientation, in meV per formula unit": {"r²SCAN+rVV10": -33.1, "r²SCAN": -31.8, "PBEsol": -31.3, "LDA": -33.1, "HSE06": -36.1, "methods_agree_on_the_sign": "yes"}, "the tetragonal (P4₂/nmc) phase's energy over that of the polar phase in the film's named orientation, in meV per formula unit": {"LDA": -28.7, "methods_agree_on_the_sign": "yes", "note": "In the other case the tetragonal cell has lost many of its eighth bonds."}, "the best-oriented polar phase's energy over that of the polar phase in the film's named orientation, in meV per formula unit": {"r²SCAN+rVV10": -25.2, "r²SCAN": -23.8, "PBEsol": -23.8, "LDA": -25.4, "HSE06": -28.9, "methods_agree_on_the_sign": "yes"}, "the polar phase's gap, in eV": {"r²SCAN+rVV10": -0.03, "r²SCAN": -0.02, "PBEsol": -0.03, "LDA": -0.04, "HSE06": -0.01, "methods_agree_on_the_sign": "too close to tell"}, "the polar phase's last filled and first empty levels, in eV": {"HSE06": [0.06, 0.05]}}, "phases": {"polar orthorhombic (Pca2₁)": {"search": "PET-MAD relaxed 17 starts, of which 17 kept this phase, and r²SCAN+rVV10 refined 1.", "r²SCAN+rVV10": {"a_b_c_A": [5.15, 4.95, 5.155], "angles_deg": [89.7, 89.9, 90.0], "volume_per_cation_site_A3": 32.85, "by_element": {"Lu": {"coordination": 6.3, "bond_A": 2.198, "bader_charge_e": 2.2}, "Hf": {"coordination": 6.7, "bond_A": 2.115, "bader_charge_e": 2.72}, "Zr": {"coordination": 6.7, "bond_A": 2.127, "bader_charge_e": 2.68}, "O": {"coordination": 3.4, "bond_A": 2.122, "bader_charge_e": -1.36}}, "mean_anion_shifts_from_fluorite_A": {"tetragonal_along_a": 0.33, "polar_along_c": 0.285, "antipolar_along_c": 0.281}, "mean_stress_in_the_plane_GPa": -9.8, "rms_shift_from_the_pure_phase_A": 0.09}, "r²SCAN": {"a_b_c_A": [5.166, 4.96, 5.168], "angles_deg": [89.7, 89.9, 90.0]}, "PBEsol": {"a_b_c_A": [5.143, 4.944, 5.15], "angles_deg": [89.7, 89.9, 90.0]}, "LDA": {"a_b_c_A": [5.097, 4.907, 5.111], "angles_deg": [89.7, 89.9, 90.0]}, "gap_eV": {"r²SCAN+rVV10": 3.77, "r²SCAN": 3.86, "PBEsol": 3.37, "LDA": 3.32, "HSE06": 4.92}, "lowest_sites_found": [{"what": "anion vacancy", "bonded_sites": ["Hf", "Lu", "Zr"], "nearest_dopant_A": 2.0}]}, "monoclinic (P2₁/c)": {"search": "PET-MAD relaxed 20 starts, of which 20 kept this phase, and r²SCAN+rVV10 refined 4.", "r²SCAN+rVV10": {"a_b_c_A": [5.15, 4.95, 5.366], "angles_deg": [97.8, 90.0, 90.0], "volume_per_cation_site_A3": 33.88, "by_element": {"Lu": {"coordination": 6.3, "bond_A": 2.183, "bader_charge_e": 2.19}, "Hf": {"coordination": 6.6, "bond_A": 2.107, "bader_charge_e": 2.71}, "Zr": {"coordination": 6.6, "bond_A": 2.12, "bader_charge_e": 2.67}, "O": {"coordination": 3.4, "bond_A": 2.117, "bader_charge_e": -1.35}}, "mean_stress_in_the_plane_GPa": -9.5}, "r²SCAN": {"a_b_c_A": [5.166, 4.96, 5.398], "angles_deg": [97.9, 90.0, 90.0]}, "PBEsol": {"a_b_c_A": [5.143, 4.944, 5.372], "angles_deg": [98.1, 90.0, 90.0]}, "LDA": {"a_b_c_A": [5.097, 4.907, 5.323], "angles_deg": [98.2, 90.0, 90.0]}, "gap_eV": {"r²SCAN+rVV10": 3.91, "r²SCAN": 3.98, "PBEsol": 3.5, "LDA": 3.44, "HSE06": 5.08}, "last_filled_and_first_empty_levels'_shifts_from_the_polar_phase_eV": {"HSE06": [-0.14, 0.02]}, "lowest_sites_found": [{"what": "anion vacancy", "bonded_sites": ["Hf", "Lu", "Zr"], "nearest_dopant_A": 2.0}]}, "antipolar orthorhombic (Pbca)": {"search": "PET-MAD relaxed 17 starts, of which 17 kept this phase, and r²SCAN+rVV10 refined 1.", "r²SCAN+rVV10": {"a_b_c_A": [5.15, 4.95, 5.257], "angles_deg": [90.3, 89.9, 90.0], "volume_per_cation_site_A3": 33.5, "by_element": {"Lu": {"coordination": 6.4, "bond_A": 2.217, "bader_charge_e": 2.2}, "Hf": {"coordination": 6.8, "bond_A": 2.132, "bader_charge_e": 2.73}, "Zr": {"coordination": 6.7, "bond_A": 2.145, "bader_charge_e": 2.69}, "O": {"coordination": 3.4, "bond_A": 2.14, "bader_charge_e": -1.36}}, "mean_stress_in_the_plane_GPa": -0.2}, "r²SCAN": {"a_b_c_A": [5.166, 4.96, 5.268], "angles_deg": [90.3, 89.9, 90.0]}, "PBEsol": {"a_b_c_A": [5.143, 4.944, 5.251], "angles_deg": [90.3, 89.9, 90.0]}, "LDA": {"a_b_c_A": [5.097, 4.907, 5.21], "angles_deg": [90.3, 89.9, 90.0]}, "gap_eV": {"r²SCAN+rVV10": 3.88, "r²SCAN": 3.98, "PBEsol": 3.5, "LDA": 3.43, "HSE06": 5.06}, "last_filled_and_first_empty_levels'_shifts_from_the_polar_phase_eV": {"HSE06": [-0.15, -0.01]}, "lowest_sites_found": [{"what": "anion vacancy", "bonded_sites": ["Hf", "Lu", "Zr"], "nearest_dopant_A": 2.0}]}, "tetragonal (P4₂/nmc)": {"search": "PET-MAD relaxed 18 starts, of which 18 kept this phase, and r²SCAN+rVV10 refined 2.", "r²SCAN+rVV10": {"a_b_c_A": [5.15, 4.95, 5.117], "angles_deg": [90.3, 89.8, 90.0], "volume_per_cation_site_A3": 32.61, "by_element": {"Lu": {"coordination": 7.6, "bond_A": 2.268, "bader_charge_e": 2.23}, "Hf": {"coordination": 6.7, "bond_A": 2.129, "bader_charge_e": 2.73}, "Zr": {"coordination": 7.0, "bond_A": 2.153, "bader_charge_e": 2.7}, "O": {"coordination": 3.5, "bond_A": 2.148, "bader_charge_e": -1.36}}, "mean_stress_in_the_plane_GPa": -7.2, "rms_shift_from_the_pure_phase_A": 0.12, "share_of_Hf_and_Zr_with_eight_bonds_of_those_that_vacancies_allow": 0.99}, "r²SCAN": {"a_b_c_A": [5.166, 4.96, 5.131], "angles_deg": [90.4, 89.8, 90.0]}, "PBEsol": {"a_b_c_A": [5.143, 4.944, 5.11], "angles_deg": [90.3, 89.8, 90.0]}, "LDA": {"a_b_c_A": [5.097, 4.907, 5.066], "angles_deg": [90.3, 89.9, 90.0]}, "gap_eV": {"r²SCAN+rVV10": 4.43, "r²SCAN": 4.48, "PBEsol": 3.91, "LDA": 3.84, "HSE06": 5.67}, "last_filled_and_first_empty_levels'_shifts_from_the_polar_phase_eV": {"HSE06": [-0.02, 0.73]}, "lowest_sites_found": [{"what": "anion vacancy", "bonded_sites": ["Hf", "Hf", "Zr", "Zr"], "nearest_dopant_A": 4.0}]}, "non-polar orthorhombic (Pbcn)": {"search": "PET-MAD relaxed 19 starts, of which 17 kept this phase, and r²SCAN+rVV10 refined 1.", "not_found": "In r²SCAN+rVV10 it relaxed to a structure nearer to the monoclinic phase. It ended 0.19 Å rms from the pure monoclinic phase, with 0 atoms over 0.7 Å from its sites, and 31% of the way to the tetragonal phase. That end lies at +1.8 meV per formula unit from the polar phase."}, "best-oriented polar": {"search": "PET-MAD relaxed 18 starts, of which 18 kept this phase, and r²SCAN+rVV10 refined 1.", "r²SCAN+rVV10": {"a_b_c_A": [5.15, 4.95, 5.279], "angles_deg": [90.2, 89.9, 90.0], "volume_per_cation_site_A3": 33.64, "by_element": {"Lu": {"coordination": 6.3, "bond_A": 2.215, "bader_charge_e": 2.2}, "Hf": {"coordination": 6.7, "bond_A": 2.128, "bader_charge_e": 2.73}, "Zr": {"coordination": 6.6, "bond_A": 2.139, "bader_charge_e": 2.68}, "O": {"coordination": 3.4, "bond_A": 2.136, "bader_charge_e": -1.36}}, "mean_stress_in_the_plane_GPa": -1.2}, "r²SCAN": {"a_b_c_A": [5.166, 4.96, 5.294], "angles_deg": [90.2, 89.9, 90.0]}, "PBEsol": {"a_b_c_A": [5.143, 4.944, 5.271], "angles_deg": [90.2, 89.9, 90.0]}, "LDA": {"a_b_c_A": [5.097, 4.907, 5.226], "angles_deg": [90.2, 89.9, 90.0]}, "gap_eV": {"r²SCAN+rVV10": 3.81, "r²SCAN": 3.9, "PBEsol": 3.42, "LDA": 3.38, "HSE06": 4.96}, "last_filled_and_first_empty_levels'_shifts_from_the_polar_phase_eV": {"HSE06": [-0.08, -0.05]}}}, "r²SCAN+rVV10_structure_of_the_polar_phase": {"cell_A": [[10.3, 0.0, 0.0], [0.0, 9.899, 0.0], [0.018, 0.06, 10.311]], "fractional_positions": {"Lu": "0.0140 0.0063 0.0024; 0.2315 0.5186 0.2593", "Hf": "0.0166 0.0108 0.4980; 0.9812 0.2395 0.7489; 0.0154 0.5108 0.5029; 0.9832 0.7413 0.2497; 0.2656 0.2414 0.5017; 0.2663 0.7432 0.5014; 0.5008 0.2358 0.2600; 0.4850 0.2402 0.7513; 0.5139 0.5102 0.9974; 0.5143 0.5124 0.4974; 0.4824 0.7410 0.2480; 0.7336 0.0100 0.7522; 0.7670 0.2403 0.9994; 0.7689 0.2412 0.5019; 0.7673 0.7381 0.9969", "Zr": "0.9841 0.2422 0.2485; 0.0164 0.5093 0.0001; 0.9819 0.7412 0.7507; 0.2351 0.0127 0.2522; 0.2314 0.0072 0.7457; 0.2591 0.2335 0.9834; 0.2332 0.5091 0.7476; 0.2646 0.7404 0.9975; 0.5157 0.0087 0.0043; 0.5164 0.0067 0.5032; 0.4844 0.7402 0.7499; 0.7401 0.0069 0.2504; 0.7316 0.5113 0.2490; 0.7323 0.5081 0.7488; 0.7668 0.7414 0.4999", "O": "0.1385 0.1507 0.1257; 0.1209 0.1523 0.3755; 0.1281 0.1488 0.6220; 0.1203 0.1489 0.8668; 0.0774 0.4036 0.1749; 0.1807 0.4131 0.4449; 0.0615 0.4135 0.6858; 0.1875 0.4132 0.9340; 0.1249 0.6561 0.1241; 0.1173 0.6521 0.3783; 0.1311 0.6478 0.6244; 0.1182 0.6433 0.8735; 0.0662 0.9163 0.1989; 0.1883 0.9181 0.4378; 0.0633 0.9119 0.6775; 0.1876 0.9081 0.9231; 0.3819 0.1393 0.1292; 0.3732 0.1083 0.3763; 0.3821 0.1068 0.6250; 0.3697 0.0989 0.8738; 0.4215 0.3508 0.4108; 0.3147 0.3359 0.6821; 0.4303 0.3400 0.9299; 0.3808 0.6032 0.1239; 0.3726 0.6142 0.3796; 0.3805 0.6029 0.6242; 0.3690 0.6037 0.8736; 0.3204 0.8479 0.1742; 0.4343 0.8430 0.4278; 0.3170 0.8383 0.6783; 0.4381 0.8376 0.9327; 0.6363 0.1467 0.1286; 0.6240 0.1454 0.3806; 0.6325 0.1482 0.6286; 0.6163 0.1470 0.8787; 0.5510 0.4106 0.1780; 0.6762 0.4066 0.4270; 0.5625 0.4098 0.6763; 0.6808 0.4097 0.9312; 0.6286 0.6473 0.1244; 0.6179 0.6480 0.3740; 0.6290 0.6454 0.6231; 0.6193 0.6465 0.8746; 0.5640 0.9170 0.1874; 0.6859 0.9122 0.4338; 0.5645 0.9133 0.6843; 0.6837 0.9132 0.9351; 0.8798 0.1096 0.1290; 0.8704 0.1050 0.3778; 0.8807 0.1022 0.6246; 0.8637 0.1080 0.8720; 0.8139 0.3434 0.1793; 0.9311 0.3425 0.4307; 0.8143 0.3385 0.6790; 0.9354 0.3369 0.9312; 0.8796 0.6030 0.1248; 0.8681 0.6032 0.3739; 0.8798 0.6035 0.6250; 0.8665 0.5978 0.8744; 0.8161 0.8378 0.1770; 0.9344 0.8397 0.4313; 0.8118 0.8384 0.6828; 0.9304 0.8302 0.9270"}}, "run_times": ["one phase's search with PET-MAD, and its r²SCAN+rVV10 relaxations in our DFT code, 10 runs (95 atoms): 679 to 3,521 s each on 4 vCPUs (AMD EPYC).", "tighter r²SCAN+rVV10 relaxations of the phases in our DFT code, 6 runs (95 atoms): 58 to 176 s each on 8 vCPUs (AMD EPYC 9755, Intel Xeon).", "one phase's r²SCAN+rVV10 relaxations in our DFT code as a clamped film, with starts and steps from PET-MAD, 6 runs (95 atoms): 183 to 555 s each on 8 vCPUs (AMD EPYC 9755, Intel Xeon).", "r²SCAN+rVV10 single points in our DFT code, with a search for lower electronic states and Bader charges (95 atoms): 1,756 s on 8 vCPUs (AMD EPYC 9755).", "the phases, bands and saddle relaxed again in r²SCAN, in our DFT code, with steps from PET-MAD (95 atoms): 1,662 s on 8 vCPUs (AMD EPYC 9755).", "tighter r²SCAN relaxations of the phases in our DFT code (95 atoms): 390 s on 8 vCPUs (AMD EPYC 9755).", "r²SCAN single points in our DFT code, with a search for lower electronic states (95 atoms): 871 s on 8 vCPUs (AMD EPYC 9755).", "the phases, bands and saddle relaxed again in PBEsol, in our DFT code, with steps from PET-MAD (95 atoms): 1,935 s on 8 vCPUs (AMD EPYC 9755).", "tighter PBEsol relaxations of the phases in our DFT code (95 atoms): 203 s on 8 vCPUs (AMD EPYC 9755).", "PBEsol single points in our DFT code, with a search for lower electronic states (95 atoms): 307 s on 8 vCPUs (Intel Xeon 6975P-C).", "the phases, bands and saddle relaxed again in LDA, in our DFT code, with steps from PET-MAD (95 atoms): 1,541 s on 8 vCPUs (AMD EPYC 9755).", "tighter LDA relaxations of the phases in our DFT code (95 atoms): 223 s on 8 vCPUs (AMD EPYC 9755).", "LDA single points in our DFT code, with a search for lower electronic states (95 atoms): 186 s on 8 vCPUs (AMD EPYC 9755).", "HSE06 single points in our DFT code, with a search for lower electronic states (95 atoms): 77 s on one H100."]}